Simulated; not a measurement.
{"series": "Loss of C4H6 from MCp(C4H6) as a neutral molecule, in the gas", "what_changes": "the central atom, M", "about": "These values are gathered from the members' own records, and the series may have further members that aren't given here. A pair of members is compared in the methods that have both. The methods disagree on it if two put it in opposite orders, each by more than any stated margin, and it's otherwise too close to tell if one is within that margin. Signs are counted likewise. A percentage is null where the mean size is within the margin. Agreement between methods doesn't show that they're right.", "quantities": [{"quantity": "the reaction's enthalpy at 298 K, in kJ/mol", "methods_and_checks": ["Single points, in Gaussian bases, on PBE0-D3(BJ) structures, with shared vibrational and spin–orbit terms. CCSD(T) is in a triple-zeta basis, with MP2's correction to quadruple zeta. A member may never have been made. The check that follows covers only the members that are marked as within it. On 25 measured binding enthalpies of neutral ligands (mostly CO on transition metals, and amines and ethers on group 13), ωB97M-V is off by a mean of 13 kJ/mol (12%), and misses the marks that were set beforehand."], "members": [{"member": "CoCp(C4H6)", "note": "ωB97M-V's reaction energy is 89 kJ/mol below CCSD(T)'s 319 (both electronic), so the main value is unsure. CCSD(T) is unsure for CoCp(C4H6), whose T1 diagnostic is 0.045. The DFT code warned of CoCp in CCSD(T) (reference not lowest), so that method's value is less sure. Its own record has more doubts.", "ωB97M-V": 216.7, "PBE0-D3(BJ)": 230.1, "r²SCAN-D4": 306.8, "ωB97M(2)": 413.7, "CCSD(T)": 305.8}, {"member": "RhCp(C4H6)", "note": "ωB97M-V's reaction energy is 47 kJ/mol below CCSD(T)'s 361 (both electronic), so the main value is unsure.", "ωB97M-V": 305.1, "PBE0-D3(BJ)": 325.1, "r²SCAN-D4": 346.4, "ωB97M(2)": 366.3, "CCSD(T)": 351.7}, {"member": "IrCp(C4H6)", "ωB97M-V": 450.8, "PBE0-D3(BJ)": 462.7, "r²SCAN-D4": 450.4, "ωB97M(2)": 492.3, "CCSD(T)": 464.7}], "agreement": {"margin": 4.0, "all methods": {"on_each_member's_sign": {"agree": 3, "disagree": 0}, "on_each_pair's_order": {"agree": 2, "disagree": 1}}, "PBE0-D3(BJ) against ωB97M-V": {"on_each_member's_sign": {"agree": 3, "disagree": 0}, "on_each_pair's_order": {"agree": 3, "disagree": 0}, "mean_difference": 15.1, "mean_absolute_difference_as_percent_of_the_mean_size": 4.7, "mean_absolute_difference_in_changes_between_members_as_percent_of_their_mean_size": 3.5}, "r²SCAN-D4 against ωB97M-V": {"on_each_member's_sign": {"agree": 3, "disagree": 0}, "on_each_pair's_order": {"agree": 3, "disagree": 0}, "mean_difference": 43.7, "mean_absolute_difference_as_percent_of_the_mean_size": 13.6, "mean_absolute_difference_in_changes_between_members_as_percent_of_their_mean_size": 38.7}, "ωB97M(2) against ωB97M-V": {"on_each_member's_sign": {"agree": 3, "disagree": 0}, "on_each_pair's_order": {"agree": 2, "disagree": 1}, "mean_difference": 99.9, "mean_absolute_difference_as_percent_of_the_mean_size": 30.8, "mean_absolute_difference_in_changes_between_members_as_percent_of_their_mean_size": 66.4}, "CCSD(T) against ωB97M-V": {"on_each_member's_sign": {"agree": 3, "disagree": 0}, "on_each_pair's_order": {"agree": 3, "disagree": 0}, "mean_difference": 49.9, "mean_absolute_difference_as_percent_of_the_mean_size": 15.4, "mean_absolute_difference_in_changes_between_members_as_percent_of_their_mean_size": 32.1}}}]}